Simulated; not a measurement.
{"formula": "SrZnCl4", "space_group": "I4_1/a", "property": "electronic permittivity and Born charges", "method": {"name": "HSE06 perturbation theory, with the ions held, on the structure from r²SCAN+rVV10", "program": "dft", "known_error": "In our tests of HSE06 on 19 crystals without moments, the electronic permittivity was typically 2% from the measured one, and at worst 35% too low."}, "notes": ["The indices and the reflectance, at normal incidence, hold well below the gap and above the vibrations, and the polarisability is by Clausius and Mossotti's relation. A single permittivity is a mean over directions, and the single index and the reflectance follow from the mean electronic permittivity. The principal indices are listed lowest first, and the birefringence is their spread.", "Tensors have x along a and y in the plane of a and b, and a Born tensor is that of the atom at its site's listed position, with a row for each direction of the field.", "The structure's stability wasn't tested in HSE06.", "The remaining notes are on the crystal's structure and ground state.", "The gap of a halide in r²SCAN+rVV10 is typically 25 to 35% too narrow, by our tests."], "caution": "Some of these results are doubtful; see the notes after them.", "values": {"electronic_permittivity": 2.96, "refractive_index": 1.72, "principal_refractive_indices": [1.709, 1.727, 1.727], "birefringence": 0.018, "reflectance_below_the_gap": 0.07, "electronic_polarisability_Å3_per_formula_unit": 14.1, "electronic_permittivity_tensor": [[2.98, 0, 0], [0, 2.98, 0], [0, 0, 2.92]], "born_charges_e": [{"site": "Sr", "mean": 2.58, "tensor": [[2.54, 0.04, 0], [-0.04, 2.54, 0], [0, 0, 2.66]]}, {"site": "Zn", "mean": 2.12, "tensor": [[2.2, -0.03, 0], [0.03, 2.2, 0], [0, 0, 1.95]]}, {"site": "Cl", "mean": -1.17, "tensor": [[-1.09, -0.35, -0.03], [-0.34, -1.28, 0.34], [0, 0.39, -1.15]]}]}, "structure": {"origin_choice": 2, "cell": {"a": 6.468, "c": 14.276}, "sites": [["Sr", "4a", 0, 0.25, 0.125], ["Zn", "4b", 0, 0.25, 0.625], ["Cl", "16f", 0.1572, 0.0078, 0.2927]], "relaxed_in": "r²SCAN+rVV10", "starting_structure": "a calculated one from the Materials Project"}, "ground_state": {"method": "r²SCAN+rVV10", "program": "dft", "energy_above_hull_meV_per_atom": 0, "magnetic_order": "none"}, "notes_on_the_results": {"notes": ["Those differ slightly, which adds to the error of any difference between the runs, and can by itself fail a check.", "The field's first k-mesh was too coarse, so HSE06's response is from a finer one.", "The remaining notes are on the crystal's structure and ground state.", "Only estimates put some other structures of this formula higher, so one may still be lower. They rest partly on a stored DFT result in the DFT code's r²SCAN, shifted by a fit to the scale of the DFT code's r²SCAN+rVV10, and partly on a structure that a learned potential relaxed, and DFT didn't."]}, "run_times": {"this_property": ["HSE06 single point (12 atoms, 9 k-points): 7 s on 16 vCPUs (AMD EPYC).", "HSE06 DFPT permittivity and Born charges with their ground state (12 atoms, 9 k-points): 3.9 min on 16 vCPUs (AMD EPYC).", "r²SCAN DFPT permittivity and Born charges with their ground state (12 atoms, 9 k-points): 44 s on 4 vCPUs (AMD EPYC).", "r²SCAN DFPT permittivity and Born charges with their ground state (12 atoms, 32 k-points, further k-points of its own for the field's response): 10 s on 16 vCPUs (AMD EPYC).", "HSE06 DFPT permittivity and Born charges with their ground state (12 atoms, 32 k-points, further k-points of its own for the field's response): 49 s on 32 vCPUs (AMD EPYC).", "Together these used 95 vCPU-minutes."]}}